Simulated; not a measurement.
{"formula": "Cu2ZnSnS4", "space_group": "I-4", "property": "vacancy", "of": {"defect": "Cu vacancy", "site": ["Cu", "2c", 0, 0.5, 0.25], "charge": 0}, "method": {"name": "r²SCAN supercell, relaxed in a fixed cell", "program": "dft", "known_error": "In 25 pure metals the vacancy's energy was 0.3 eV from the measured one on average and up to 1.1 eV off, and five vacancies other than O's in compounds with a gap were 0.2 to 1.1 eV too low; no alloy or metallic compound was checked, and of magnetic compounds only two oxides, whose O vacancies were 0.3 and 0.9 eV too high."}, "notes": ["It is in a supercell of 64 atoms that repeats every 10.8 Å.", "In the compound the chemical potential of Cu is at most its element's, and wherever it is lower, the vacancy costs less by as much.", "This functional tends to spread holes that may really be localised, with a distortion and a deep level, and no starting structure was made to localise a single one.", "Only the neutral defect was calculated, though in a crystal with a gap a charged one may cost less.", "An element's sites are numbered in the order in which the structure lists them.", "The values leave out spin–orbit coupling.", "The remaining notes are on the crystal's structure and ground state.", "r²SCAN puts Cu's and Ag's filled d levels too high, so such a compound's gap is typically 0.6 to 1.1 eV too narrow, and can close."], "caution": "Some of these results are doubtful; see the notes after them.", "values": {"formation_energy_with_its_atom_put_in_its_element_eV": 0.66, "the_same_with_no_atom_moved_eV": 0.78, "element_as": "fcc Cu (space group Fm-3m)", "change_of_net_moment_muB": null}, "structure": {"cell": {"a": 5.414, "c": 10.823}, "sites": [["Cu", "2a", 0, 0, 0], ["Cu", "2c", 0, 0.5, 0.25], ["Zn", "2b", 0, 0, 0.5], ["Sn", "2d", 0, 0.5, 0.75], ["S", "8g", 0.2422, 0.2642, 0.3791]], "relaxed_in": "r²SCAN", "starting_structure": "a measured one from the Crystallography Open Database"}, "ground_state": {"method": "r²SCAN", "program": "dft", "energy_above_hull_meV_per_atom": 2, "magnetic_order": "none"}, "notes_on_the_results": {"notes": ["Of the sites that DFT relaxed, the cheapest is Cu2.", "Relaxing moves the nearest atoms: 4 S by 0.03 Å inwards.", "It has no moment in this cell, where both spins share an odd number of electrons equally, though a lone vacancy would have at least one unpaired. The crystal's gap in r²SCAN is 0.48 eV, and the vacancy leaves 1.0 holes in the valence band or near it. Electrons or holes crowd the band of so small a cell, and an estimate of that, 0.10 eV, has been taken off the energy. Even so, the vacancy's energy can lie 0.5 eV from a lone one's.", "A learned potential (PET-OMat) gave DFT its first guesses, and found no other low minimum by pushing the atoms around this vacancy. Four further starting structures for DFT had a new bond between two of the vacancy's anions. Those gave no clearly lower form. Also relaxed: Cu1, at the same energy (its largest move is Sn's 0.05 Å)."]}, "run_times": {"this_property": ["The learned potential PET-OMat, relaxations of a supercell with a vacancy (63 atoms, 2 defect positions): 25 s on 16 vCPUs (Intel Xeon).", "r²SCAN relaxation in a fixed cell, 7 runs (16 k-points): from 30 s (64 atoms, 4 steps) to 2.5 min (63 atoms, 8 steps) on 16 vCPUs (AMD EPYC), summing to 8.7 min.", "r²SCAN single point, 16 runs (63 atoms): from 25 s (16 k-points) to 2.0 min (16 k-points, spin-polarised) on 16 vCPUs (AMD EPYC), summing to 17 min.", "r²SCAN single point (8 atoms, 128 k-points): 10 s on 4 vCPUs (Intel Xeon 6975P-C).", "Together these used 7.1 vCPU-hours.", "Its runs, timed or not, include those on the perfect crystal, but not any shared ones behind its element's energy."]}}